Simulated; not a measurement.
{"formula": "Ta5NbTe12", "space_group": "C2/m", "property": "Bader charges", "method": {"name": "r²SCAN+rVV10, with Bader's analysis of the density", "program": "our DFT code", "known_error": "In our tests on over 100 crystals, our DFT code's and VASP's mean charges of an element differed by 0.01 e in the median, and by about 0.3 e at most, in perchlorates, where our DFT code's match a calculation with all the electrons."}, "notes": ["A Bader charge is not an oxidation state: in a salt it's usually smaller, and in an alloy it also counts how the atoms share the space.", "Our own script averages the atoms' charges, and gives any maximum of the density on a bond between two like atoms of a non-metal or metalloid to those atoms.", "Electrons between the atoms, as in an electride, count as an atom's unless the density has a maximum there.", "The values leave out spin–orbit coupling."], "caution": "The crystal's structure or ground state is in some doubt; see the notes after the results.", "structure": {"cell": {"a": 6.396, "b": 11.083, "c": 14.121, "beta": 98.67}, "sites": [["Ta", "2a", 0, 0, 0], ["Ta", "4g", 0, 0.3331, 0], ["Ta", "4h", 0, 0.1666, 0.5], ["Nb", "2d", 0, 0.5, 0.5], ["Te", "4i", 0.2081, 0, 0.6294], ["Te", "4i", 0.3764, 0, 0.1289], ["Te", "8j", 0.1237, 0.1666, 0.871], ["Te", "8j", 0.2104, 0.3325, 0.6293]], "relaxed_in": "r²SCAN+rVV10", "starting_structure": "a calculated one from the Alexandria database"}, "values": {"mean_charges_e": {"Ta": 1.32, "Nb": 1.21, "Te": -0.65}, "mean_basin_volumes_Å3": {"Ta": 15.7, "Nb": 15.5, "Te": 33.4}}, "ground_state": {"method": "r²SCAN+rVV10", "program": "our DFT code", "energy_above_hull_meV_per_atom": 38, "magnetic_order": "ferromagnetic"}, "notes_on_the_results": {"notes": ["The remaining notes are on the crystal's structure and ground state.", "DFT often gives a metal weak moments that the real one lacks, so this one's may not be real."]}, "run_times": {"this_property": ["Our DFT code, r²SCAN+rVV10 single point with Bader charges (18 atoms, 192 k-points, spin-polarised): 75 s on 16 vCPUs (AMD EPYC)."]}}